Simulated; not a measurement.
{"formula": "Fe3Al", "space_group": "Pm-3m", "property": "magnetocrystalline anisotropy and orbital moments", "method": {"name": "r²SCAN with spin–orbit coupling, by second variation with a local stand-in for r²SCAN's exchange–correlation kernel in the spins' response", "program": "dft", "known_error": "We haven't tested its orbital moments against measurements."}, "notes": ["Orbital moments are means over a site's atoms, within atomic spheres, in second variation, and positive where parallel to the atom's spin.", "The finest k-mesh has 686 points, with 40 empty bands and a smearing of 0.1 eV.", "The remaining notes are on the crystal's structure and ground state.", "r²SCAN puts the magnetic metals Cr, Fe and Co too low in energy beside many of their compounds, so one that has been made can seem unstable, most of all where that element is among its competing phases.", "r²SCAN can give a metal moments that are too large, or that the real one lacks, and can choose the wrong order."], "caution": "The crystal's structure or ground state is in some doubt; see the notes after the results.", "structure": {"cell": {"a": 3.643}, "sites": [["Fe", "3c", 0, 0.5, 0.5], ["Al", "1a", 0, 0, 0]], "relaxed_in": "r²SCAN", "starting_structure": "a calculated one from the Open Quantum Materials Database"}, "values": {"anisotropy_constant_MJ_per_m3": null, "spin_magnetisation_T": 1.73, "orbital_moments_μB": {"spins along a": {"Fe": 0.046, "Al": 0.004}}}, "measured": ["Measured on Fe3Al (Fm-3m): saturation magnetisation 1.1 T (293 K)."], "ground_state": {"method": "r²SCAN", "program": "dft", "energy_above_hull_meV_per_atom": 12, "magnetic_order": "ferromagnetic"}, "notes_on_the_results": {"notes": ["Spin–orbit coupling is added to the collinear state by second variation. In r²SCAN the spin moments within atomic spheres are Fe 2.58, Al −0.18 μB.", "The crystal and its order are cubic, so to second order in the coupling no direction is favoured. The fourth-order constant that is left isn't calculated. In a metal it is usually some hundredths of a MJ/m³, but can be much more where an atom has a large orbital moment.", "The remaining notes are on the crystal's structure and ground state.", "The crystal lies 12 meV per atom above another structure of this formula, one from our own calculations in space group R-3m."]}, "run_times": {"this_property": ["r²SCAN single point with force-theorem magnetic anisotropy (4 atoms, 686 k-points, spin-polarised): 14 s on 4 vCPUs (AMD EPYC)."]}}